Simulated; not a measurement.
{"formula": "Tl2Ni(SeO4)2·6H2O", "space_group": "P2_1/c", "property": "magnetic ground state among collinear orders", "method": {"name": "r²SCAN+U (U = 2.4 eV on Ni)", "program": "dft", "known_error": "On oxides and halides with a U in our tests, it told rightly whether a magnet has a net moment or is an antiferromagnet in 158 of 184, missed measured ordered moments by 0.3 μB on average, and gave an order to 10 of 11 that really have none. Its competing phases and elements may have used any of our builds. Put on one zero, their energies agreed within 0.13 meV per atom in nine of ten, but about one magnetic run in fifty ended in another state."}, "notes": ["The moments are spins alone, and a site's is that within a sphere whose radius is about 0.4 of its atom's shortest bond.", "The values with spin–orbit coupling rest on a further run, with no atom moved and the spins started along c. All the others leave it out.", "In our tests on oxides of divalent Mn or Ni, the gap in r²SCAN with a U was mostly too narrow, by up to 1.8 eV.", "With spin–orbit coupling a gap in r²SCAN+U is usually too narrow, so it needn't be nearer the real one than the gap without."], "caution": "Some of these results are doubtful; see the notes after them.", "values": {"magnetic_order": "ferromagnetic", "kind_of_order_is_decided_in_this_method": false, "net_moment_μB_per_formula_unit": 2.0, "magnetisation_T": 0.066, "site_moments_μB": {"Ni": 1.73}, "with_spin_orbit": {"sizes_of_spin_moments_μB": {"Ni": 1.73}, "net_spin_moment_μB_per_formula_unit": 2.0}, "without_it_on_the_same_k_points": {"sizes_of_spin_moments_μB": {"Ni": 1.73}, "net_spin_moment_μB_per_formula_unit": 2.0}}, "structure": {"cell": {"a": 6.3, "b": 12.506, "c": 9.263, "beta": 105.4}, "sites": [["Tl", "4e", 0.3485, 0.1554, 0.6386], ["Ni", "2a", 0, 0, 0], ["H", "4e", 0.0056, 0.1839, 0.8606], ["H", "4e", 0.0662, 0.5947, 0.7626], ["H", "4e", 0.0951, 0.1226, 0.2442], ["H", "4e", 0.3156, 0.0856, 0.2079], ["H", "4e", 0.3246, 0.6393, 0.5255], ["H", "4e", 0.3365, 0.5538, 0.4053], ["Se", "4e", 0.2649, 0.6337, 0.0899], ["O", "4e", 0.0314, 0.678, 0.1179], ["O", "4e", 0.0327, 0.1093, 0.8375], ["O", "4e", 0.1627, 0.1077, 0.1625], ["O", "4e", 0.2199, 0.5617, 0.9365], ["O", "4e", 0.296, 0.5635, 0.4996], ["O", "4e", 0.3962, 0.5577, 0.2317], ["O", "4e", 0.425, 0.7362, 0.0791]], "relaxed_in": "r²SCAN+U (U = 2.4 eV on Ni)", "starting_structure": "a calculated one from the Materials Project"}, "ground_state": {"method": "r²SCAN+U", "program": "dft", "energy_above_hull_meV_per_atom": 0}, "notes_on_the_results": {"notes": ["The lowest orders that were compared lie within 1 meV per magnetic atom of each other, so in this method the crystal would order only below about 10 K, if at all, unless other pairs of spins couple more strongly.", "The magnetic order is undecided, since the lowest states are too close to rank with confidence. One of them has opposed spins and no net moment, and the values are for another.", "This is the lowest state found from seven collinear starts. With the full k-points, and relaxed only where that promised a gain, the best other state, in which the share of Ni–Ni pairs that are opposed is none at 6.30 Å and all at 7.78 Å, lies within 0.1 meV per Ni of it. The gap depends on the order: in r²SCAN+U and on the same k-points, another state, with opposed spins and no net moment, has a gap that is 0.05 eV wider.", "The ground state's band edges weren't searched for again with spin–orbit coupling, so its gap with that may be too wide."]}}